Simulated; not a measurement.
{"formula": "Na4BeAlSi4O12Cl", "space_group": "I-4", "property": "refractive index and optical absorption", "method": {"name": "r²SCAN by independent particles, moved to HSE06's gap, without excitons, local fields, phonons or spin–orbit coupling", "program": "dft", "known_error": "In our tests on 54 crystals with direct gaps over 1.2 eV, it missed the refractive index measured below the gap by 3% on average, while Abbe numbers were about a quarter too high, and absorption near the edge was often only half the measured."}, "notes": ["The onsets share the error of HSE06's gap. In our tests on 19 crystals other than halides to which it gave over 6 eV, HSE06 missed the measured gap, mostly an edge of absorption, by 0.65 eV on average, and was usually too narrow.", "The remaining notes are on the crystal's structure and ground state.", "The gap in r²SCAN is typically 20 to 30% too narrow, by our tests."], "caution": "The crystal's structure or ground state is in some doubt; see the notes after the results.", "structure": {"cell": {"a": 8.623, "c": 8.869}, "sites": [["Na", "8g", 0.1543, 0.3015, 0.0677], ["Be", "2a", 0, 0, 0], ["Al", "2b", 0, 0, 0.5], ["Si", "8g", 0.0141, 0.2464, 0.7541], ["O", "8g", 0.0385, 0.8474, 0.8992], ["O", "8g", 0.0783, 0.1476, 0.6125], ["O", "8g", 0.1329, 0.6508, 0.6909], ["Cl", "2c", 0, 0.5, 0.25]], "relaxed_in": "r²SCAN", "starting_structure": "a measured one from the Crystallography Open Database"}, "values": {"refractive_index_at_long_wavelengths": 1.49, "electronic_permittivity": 2.22, "refractive_index_at_589_nm": 1.5, "refractive_index_at_589_nm_by_polarisation": {"across c": 1.5, "along c": 1.51}, "birefringence_at_long_wavelengths": 0.011, "birefringence_at_589_nm": 0.012, "abbe_number": 71, "onset_of_direct_absorption_at_1_per_μm_eV": 6.98, "onset_above_band_gap_eV": 0.54, "onset_of_direct_absorption_at_10_per_μm_eV": 8.08, "direct_absorption_at_589_nm_per_μm": 0, "efficiency_of_an_ideal_solar_cell_0.5_μm_thick_by_direct_absorption_percent": 0.0}, "measured": ["Measured: refractive index 1.495 (tugtupite, at 589 nm).", "Measured: refractive index 1.496 (tugtupite, at 589 nm, in the basal plane).", "Measured: refractive index 1.502 (tugtupite, at 589 nm, along c).", "Measured: refractive index 1.5 (tugtupite, at 589 nm, mean index).", "Measured: size of the birefringence 0.006 (tugtupite, natural mineral).", "Measured: size of the birefringence 0.006 (tugtupite, single crystal, at 589 nm)."], "ground_state": {"method": "r²SCAN", "program": "dft", "energy_above_hull_meV_per_atom": 0, "magnetic_order": "none"}, "notes_on_the_results": {"notes": ["Every transition is moved up by 1.09 eV, which makes the least direct gap 6.54 eV, as in HSE06. The band gap in HSE06 is 6.44 eV, and without phonons nothing is absorbed between the two.", "The transition across r²SCAN's least direct gap, at Γ, is weak: its Kane energy 2|p|²/m is 0.15 eV, as a mean over polarisations (0.22 across c and 0.00 along c). That is summed over the 2 transitions within about 0.03 eV of the lowest. The first transition at that point whose mean Kane energy is 1 eV or more lies 0.55 eV higher.", "Direct absorption that is under 1 per μm, but can still matter in a thick piece, begins at the least direct gap of 6.54 eV.", "The polarisations' onsets lie close together: their spread, from where one reaches 1 per μm to where all do, is 0.05 eV.", "Up to 14 eV, the mean ε₂, smoothed, has peaks of 2.1 at 10.6 eV, 2.2 at 11.4 eV and 2.4 at 13.6 eV.", "The remaining notes are on the crystal's structure and ground state.", "Learned potentials relaxed some other structures of this formula and put them higher, and DFT didn't calculate them, so one may still be lower."]}, "run_times": {"this_property": ["HSE06 single point with band energies (23 atoms, 3×3×3 k-mesh, bands at 4 k-points): 40 s on 16 vCPUs (AMD EPYC).", "r²SCAN single point with independent-particle optics, 2 runs (23 atoms, 4×4×4 k-mesh): 27 s (1 k-point for the optics, 44 empty bands) and 5.6 min (71 empty bands) on 4 vCPUs (AMD EPYC).", "Together these used 35 vCPU-minutes."]}}